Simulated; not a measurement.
{"property": "XPS core-level shifts at a defect", "host": "wurtzite AlN", "formula": "AlN", "space_group": "P6_3mc", "defect": "B on a site of Al next to Mg on a site of Al", "symbol": "B_Al–Mg_Al(-1)", "charge": -1, "series": ["Core-level shifts of Mg in wurtzite AlN", "Core-level shifts of B in wurtzite AlN", "Core-level shifts of the host's atoms around a guest on a site of Al next to Mg on a site of Al in wurtzite AlN"], "method": "Every value is calculated by DFT, and not measured, in the plane-wave PAW program VASP 6.6.1. The cell has 160 sites, on a lattice from r²SCAN in our DFT code, with one mean-value k-point, a cutoff of 410 eV and the PAW files Al_GW, B_GW, Mg_GW and N. The start is the lowest state of this charge in an earlier search of many sites, shapes and spins, in r²SCAN and HSE06. Its relaxation is in the meta-GGA r²SCAN, as a closed shell. That state's bonds, charges and core levels are used to choose at most three atoms, within 5.5 Å of the defect. On that structure, r²SCAN, the screened hybrid HSE06 and the GGA PBEsol give each one's binding energy as the difference of two total energies (ΔSCF), without and with a whole core hole. Its electron leaves the cell, the valence electrons relax, and the atoms and the other core electrons are held. The hole has no spin, and there is no spin–orbit coupling. Such an energy holds a constant of the PAW file, so only its shift is given, from a reference in the same supercell. Our own code aligns each cell with the perfect one by its far atoms' core levels, and takes out the potential of a charged defect's images, as Kumagai and Oba's point charges (Phys. Rev. B 89, 195205) in the crystal's calculated static permittivity. Bader charges are from critic2, with the smooth valence density summed in the whole density's basins, so they can differ from all-electron ones. The warm-ups start from neutral atoms' density, which in a charged cell draws a harmless warning from VASP's mixer (BRMIX).", "definitions": "A positive shift is to a higher binding energy. It's that between two peaks of one sample, with one Fermi level, in the limit of few defects. A defect that moves the Fermi level also moves all the peaks together, which isn't counted. A charged defect's own potential is counted, with no screening by free carriers or by a nearby defect of the other sign. The initial-state part is from the Kohn–Sham core level in the ground state, and the screening part is the rest, which is negative where the electrons screen the hole better than at the reference. The final state is the one that an SCF with a closed shell reached, and there are no satellites, widths or intensities. Few atoms lie beside a dilute defect, so a shift doesn't show that its peak could be seen. A small v is a vacancy.", "lab_check": "This method missed its lab check, whose mark was a mean miss of 25%. On 36 shifts of a host's atom with one or two known bonds changed, r²SCAN's mean miss was 0.63 eV, or 56% of the measured shifts' mean size (59% in HSE06 and 52% in PBEsol). Of the 34 that were measured at 0.3 eV or more, it gave 33 the right sign and 1 almost no shift, but it gave the smaller shift of Si–H in silicon the wrong sign. All are lines of O, C, Si, Ge or As, so no metal's line was checked, and none was measured at a lone defect in a bulk crystal. They are of the same bond at a surface, at an interface or in a film, where its strain, screening and charge differ. Our shift was too large in 13 of the 14 where our defect was charged (mostly O–H), and too small in 15 of the 22 where it was neutral. On 6 shifts between two forms of a guest, mostly in heavily doped or implanted samples, r²SCAN's mean miss was 2.55 eV (89%), with every sign right. Most of that miss is from two shifts in SiO₂ between forms of opposite charge, which it made about 2.5 times too large.", "known_error": "In our tests in r²SCAN, a cell about twice as large moved 35 shifts at 16 charged defects by a mean 0.02 eV (1.5% of their mean size) and at most 0.08, and 12 shifts at 6 neutral ones by a mean 0.04 eV (6%) and at most 0.15, at a deep defect in silicon. A cutoff of 600 eV with harder PAW files for the light elements moved 20 shifts by a mean 0.01 eV (0.7%). Like atoms' core levels in the perfect cells differ by up to 0.04 eV, and mostly by under 0.01, so a shift of under 0.1 eV means little. Searching 61 defects again, with three times the random moves, found a lower state at 7 of their 183 stable charges (4%).", "notes": ["In our test on one pair of gas molecules, the frozen core of this PAW file for Mg made the Mg 2p shift 13% larger than all-electron ΔSCF's in PySCF.", "In our test on one pair of gas molecules, the frozen core of this PAW file for B made the B 1s shift 7% larger than all-electron ΔSCF's in PySCF."], "lines": [{"line": "Mg 2p", "atom": "Mg1", "which": "the defect's own Mg", "neighbours_in_r²SCAN": "4 N at 2.01 to 2.07 Å", "Bader_charge_in_r²SCAN_e": 1.61, "against": "the line of Mg_Al(-1) in the same crystal", "shift_eV": {"r²SCAN": 0.11, "HSE06": 0.12, "PBEsol": 0.11}, "agreement_between_methods": "The three methods agree on the sign. They span 0.01 eV, or 9% of their mean size.", "parts_in_r²SCAN_eV": {"initial_state": 0.13, "screening": -0.02}, "alignment_and_images_included_in_r²SCAN_eV": -0.05, "reference_sites_in_r²SCAN": [{"neighbours": "4 N at 2.02 to 2.05 Å", "Bader_charge_e": 1.61}]}, {"line": "B 1s", "atom": "B2", "which": "the defect's own B", "neighbours_in_r²SCAN": "4 N at 1.59 to 1.73 Å", "Bader_charge_in_r²SCAN_e": 2.14, "against": "the line of B_Al(0) in the same crystal", "shift_eV": {"r²SCAN": -0.61, "HSE06": -0.61, "PBEsol": -0.6}, "agreement_between_methods": "The three methods agree on the sign. They span 0.01 eV, or 2% of their mean size.", "parts_in_r²SCAN_eV": {"initial_state": -0.63, "screening": 0.02}, "alignment_and_images_included_in_r²SCAN_eV": -0.42, "reference_sites_in_r²SCAN": [{"neighbours": "4 N at 1.66 to 1.68 Å", "Bader_charge_e": 2.13}]}, {"line": "N 1s", "atom": "N3", "which": "the N whose bonds the defect changes most, or one of several such, which is on or near a site of its own, 1.6 Å from the nearest part of the defect", "neighbours_in_r²SCAN": "1 B at 1.59 Å, 2 Al at 1.89 to 1.90 Å and 1 Mg at 2.07 Å", "Bader_charge_in_r²SCAN_e": -2.32, "against": "the line of N in the perfect crystal", "shift_eV": {"r²SCAN": -0.79, "HSE06": -0.79, "PBEsol": -0.74}, "agreement_between_methods": "The three methods agree on the sign. They span 0.05 eV, or 6% of their mean size.", "parts_in_r²SCAN_eV": {"initial_state": -0.72, "screening": -0.07}, "alignment_and_images_included_in_r²SCAN_eV": -0.48, "reference_sites_in_r²SCAN": [{"neighbours": "4 Al at 1.89 to 1.90 Å", "Bader_charge_e": -2.4}]}], "structure_in_r²SCAN": {"shape": "One Mg lies on a 4-fold site of Al, with 4 N at 2.01 to 2.07 Å. One B lies on a 4-fold site of Al, with 4 N at 1.59 to 1.73 Å. Those two atoms are 3.06 Å apart.", "largest_force_eV_per_Å": 0.02, "triplet_above_the_closed_shell_at_this_structure_and_k_point_eV": 5.48, "nearest_and_most_shifted_atoms": {"columns": "atom, x, y and z (Å from the defect's middle), Bader charge (e), and initial-state shift (eV; Al 2p, B 1s, Mg 2p and N 1s) from its own site in the perfect crystal, or for one of the defect's own atoms from its reference", "rows": ["Mg1 -0.741 -1.337 -0.012 +1.61 +0.13", "B2 0.741 1.337 0.012 +2.14 -0.63", "N3 -0.581 0.660 -0.549 -2.32 -0.72", "N4 0.774 1.320 1.701 -2.32 -0.19", "N5 0.799 2.942 -0.521 -2.32 -0.14", "N6 2.163 0.517 -0.526 -2.31 -0.12", "N7 0.884 -2.350 -0.626 -2.37 -1.25", "N8 -2.416 -2.324 -0.625 -2.37 -1.11", "N9 -0.775 -1.382 2.032 -2.38 -1.10", "Al10 0.779 3.082 2.426 +2.39 -0.31", "Al11 -0.725 0.457 -2.433 +2.39 -0.48", "Al12 -0.757 0.418 2.441 +2.39 -0.54", "Al13 -2.258 1.341 0.002 +2.39 -0.44", "Al14 0.783 3.060 -2.448 +2.39 -0.31", "Al15 -0.757 3.948 -0.001 +2.39 -0.28", "Al16 2.304 0.426 2.419 +2.39 -0.32", "Al17 0.791 -2.285 -2.470 +2.40 -0.62", "N18 0.789 1.318 -3.123 -2.40 -0.61", "Al19 -3.878 -1.393 -0.004 +2.40 -0.60", "Al20 0.792 -4.077 -0.005 +2.40 -0.63"]}, "references": {"B_Al(0)": "One B lies on a 4-fold site of Al, with 4 N at 1.66 to 1.68 Å.", "Mg_Al(-1)": "One Mg lies on a 4-fold site of Al, with 4 N at 2.02 to 2.05 Å."}, "primitive_cell_Å": ["3.1071 0.0000 0.0000", "-1.5536 2.6908 0.0000", "0.0000 0.0000 4.9789"], "supercell_matrix": [[-4, 0, 0], [1, -2, 2], [2, 5, 0]], "nearest_image_Å": 12.4}, "run_times": ["r²SCAN relaxation in VASP, with core levels and a triplet's single point, 3 runs (160 atoms): 438 to 589 s each on 16 vCPUs (AMD EPYC).", "r²SCAN relaxation of the perfect cell in VASP, with core levels (160 atoms): 205 s on 16 vCPUs (AMD EPYC).", "r²SCAN single point in VASP, and its Bader charges in critic2, 4 runs (160 atoms): 173 to 316 s each on 16 vCPUs (AMD EPYC, Intel Xeon).", "r²SCAN single points without a core hole and with each, in VASP, from a semilocal warm-up, 4 runs (160 atoms): 313 to 1,331 s each on 16 vCPUs (AMD EPYC, Intel Xeon).", "HSE06 single point without a core hole, in VASP, from a semilocal warm-up, 4 runs (160 atoms): 448 to 716 s each on 16 vCPUs (AMD EPYC, Intel Xeon).", "HSE06 single point with a core hole, in VASP, from a semilocal warm-up, 6 runs (160 atoms): 400 to 590 s each on 16 vCPUs (AMD EPYC).", "PBEsol single points without a core hole and with each, in VASP, from a semilocal warm-up, 4 runs (160 atoms): 100 to 354 s each on 16 vCPUs (AMD EPYC, Intel Xeon).", "PBEsol single point without a core hole, in VASP, from a semilocal warm-up (160 atoms): 59 s on 16 vCPUs (Intel Xeon)."]}